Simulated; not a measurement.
{"formula": "ScZrFeCo", "space_group": "F-43m", "property": "Bader charges", "method": {"name": "r²SCAN, with Bader's analysis of the density", "program": "our DFT code", "known_error": "In our tests on over 100 crystals, our DFT code's and VASP's mean charges of an element differed by 0.01 e in the median, and by about 0.3 e at most, in perchlorates, where our DFT code's match a calculation with all the electrons."}, "notes": ["A Bader charge is not an oxidation state: in a salt it's usually smaller, and in an alloy it also counts how the atoms share the space.", "Our own script averages the atoms' charges, and gives any maximum of the density on a bond between two like atoms of a non-metal or metalloid to those atoms.", "Electrons between the atoms, as in an electride, count as an atom's unless the density has a maximum there.", "The remaining notes are on the crystal's structure and ground state.", "r²SCAN puts the magnetic metals Cr, Fe and Co too low in energy beside many of their compounds, so one that has been made can seem unstable, most of all where that element is among its competing phases.", "r²SCAN can give a metal moments that are too large, or that the real one lacks, and can choose the wrong order."], "caution": "The crystal's structure or ground state is in some doubt; see the notes after the results.", "structure": {"cell": {"a": 6.327}, "sites": [["Sc", "4a", 0, 0, 0], ["Zr", "4b", 0.5, 0.5, 0.5], ["Fe", "4c", 0.25, 0.25, 0.25], ["Co", "4d", 0.75, 0.75, 0.75]], "relaxed_in": "r²SCAN", "starting_structure": "a calculated one from the Alexandria database"}, "values": {"mean_charges_e": {"Sc": 1.43, "Zr": 1.22, "Fe": -1.3, "Co": -1.35}, "mean_basin_volumes_Å3": {"Sc": 10.5, "Zr": 14.8, "Fe": 19.0, "Co": 18.9}}, "ground_state": {"method": "r²SCAN", "program": "our DFT code", "energy_above_hull_meV_per_atom": 99, "magnetic_order": "antiferromagnetic"}, "notes_on_the_results": {"notes": ["The remaining notes are on the crystal's structure and ground state.", "In its magnetic order, a distortion strains the crystal by up to 1.3%, which is averaged out in the structure that is given."]}, "run_times": {"this_property": ["Our DFT code, r²SCAN single point with Bader charges (8 atoms, 720 k-points, spin-polarised): 2.0 min on 4 vCPUs (Intel Xeon)."]}}